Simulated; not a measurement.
{"formula": "CrCoP", "space_group": "Pnma", "property": "vacancy", "of": {"defect": "Cr vacancy", "charge": 0}, "method": {"name": "r²SCAN supercell, relaxed in a fixed cell", "program": "dft", "known_error": "In 25 pure metals the vacancy's energy was 0.3 eV from the measured one on average and up to 1.1 eV off; no alloy or metallic compound was checked, and of magnetic compounds only two oxides, whose O vacancies were 0.3 and 0.9 eV too high."}, "notes": ["It is in a ferrimagnetic supercell of 72 atoms that repeats every 9.5 Å.", "In the compound the chemical potential of Cr is at most its element's, and wherever it is lower, the vacancy costs less by as much.", "The remaining notes are on the crystal's structure and ground state.", "r²SCAN can give a metal moments that are too large, or that the real one lacks, and can choose the wrong order.", "r²SCAN's large moments on Cr made several metals' volumes over 5% too large in our tests."], "caution": "The crystal's structure or ground state is in some doubt; see the notes after the results.", "values": {"formation_energy_with_its_atom_put_in_its_element_eV": 0.73, "the_same_with_no_atom_moved_eV": 0.86, "element_as": "antiferromagnetic bcc Cr (space group Im-3m)", "change_of_net_moment_muB": -3.2}, "structure": {"cell": {"a": 5.872, "b": 3.518, "c": 6.667}, "sites": [["Cr", "4c", 0.0258, 0.25, 0.1698], ["Co", "4c", 0.1441, 0.25, 0.5659], ["P", "4c", 0.2714, 0.25, 0.8757]], "relaxed_in": "r²SCAN", "starting_structure": "a calculated one from the Materials Project"}, "ground_state": {"method": "r²SCAN", "program": "dft", "energy_above_hull_meV_per_atom": 0, "magnetic_order": "ferrimagnetic", "kind_of_order_is_decided_in_this_method": false}, "notes_on_the_results": {"notes": ["A magnetic order or a slight distortion makes its Cr atoms unlike, and this is the cheapest that was calculated.", "Relaxing moves the nearest atoms: 5 P by 0.05 Å inwards on average; 6 Co by 0.01 Å outwards on average.", "A learned potential (PET-OMat) gave DFT its first guesses, and found no other low minimum by pushing the atoms around this vacancy. Also relaxed: another Cr, 0.11 eV higher (its largest move is P's 0.07 Å); a third Cr, 0.18 eV higher (its largest move is P's 0.11 Å); a fourth Cr, 0.22 eV higher (its largest move is P's 0.10 Å). Part of that comparison is only on the relaxation's coarser k-points.", "The remaining notes are on the crystal's structure and ground state.", "The magnetic order is undecided, since the lowest states are too close to rank with confidence.", "In its magnetic order, a distortion strains the crystal by up to 0.4% and shifts atoms by up to 0.06 Å, which is averaged out in the structure that is given."]}, "run_times": {"this_property": ["The learned potential PET-OMat, relaxations of a supercell with a vacancy (71 atoms, 4 defect positions): 47 s on 16 vCPUs (AMD EPYC).", "r²SCAN relaxation in a fixed cell, 5 runs (3×3×3 k-mesh, spin-polarised, 5 steps): from 4.0 min to 11 min (both of those: 71 atoms) on 16 vCPUs, summing to 39 min.", "r²SCAN single point, 7 runs (spin-polarised): from 1.8 min (71 atoms, 3×3×3 k-mesh) to 25 min (71 atoms, 180 k-points) on 16 vCPUs, summing to 48 min.", "r²SCAN single point (12 atoms, 162 k-points, spin-polarised): 91 s on 4 vCPUs (Intel Xeon).", "Together these used 23 vCPU-hours.", "Its runs, timed or not, include those on the perfect crystal, but not any shared ones behind its element's energy."]}}